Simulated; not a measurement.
{"formula": "BaAg2MgV2O8", "space_group": "P-3", "property": "point defect", "of": {"defect": "O vacancy", "site": ["O", "6g", 0.0897, 0.3331, 0.6757]}, "method": {"name": "r²SCAN supercell at one k-point, searched from several starting structures in PBEsol, corrected for its size, and set against HSE06's band edges", "program": "VASP 6.6.1, with our DFT code for the band edges and the permittivity, our DFT code for the search for higher spins, and pydefect 0.10.1 for the correction", "known_error": "Seven anion vacancies' levels were 0.6 eV from measured ones on average; formation energies were 0.5 eV off for Schottky and Frenkel pairs, nearly all in halides, and a like calculation of neutral oxygen vacancies was 0.8 eV off."}, "notes": ["The remaining notes are on the crystal's structure and ground state.", "r²SCAN puts Cu's and Ag's filled d levels too high, so such a compound's gap is typically 0.8 to 1.5 eV too narrow, and can close."], "caution": "Some of these results are doubtful; see the notes after them.", "values": {"host_band_gap_eV": 4.42, "stable_charges": null, "transition_levels": [{"charges": "+2/+1", "above_valence_band_eV": 2.38, "below_conduction_band_eV": 2.04}, {"charges": "+1/0", "above_valence_band_eV": 2.43, "below_conduction_band_eV": 1.99}, {"charges": "0/-1", "above_valence_band_eV": 3.51, "below_conduction_band_eV": 0.92}], "formation_energy_with_fermi_level_at_valence_band_top_eV": {"+2": -1.15, "+1": 1.23, "0": 3.66, "-1": 7.17}, "formation_energy_with_fermi_level_in_mid_gap_eV": 3.27, "growth_for_these_energies": {"chemical_potentials_from_elements_at_0_K_eV": {"O": -0.87}, "in_equilibrium_with": ["elemental Ag", "solid Ba₂V₂O₇ from the Materials Project", "solid Mg₂V₂O₇ from the Materials Project"]}, "unpaired_electrons": {"+2": 0, "+1": 1, "0": 0, "-1": 1}, "capture_of_a_carrier": {"charge_before": 1, "captures": "hole", "zero_phonon_line_eV": 2.38, "relaxation_energy_eV": 0.91, "mean_phonon_energy_meV": 59, "huang_rhys_factor": 15.6, "classical_barrier_to_nonradiative_capture_eV": 0.59, "emission_peak_if_radiative_eV": 1.47, "emission_width_at_300_K_eV": 0.6}}, "structure": {"cell": {"a": 5.509, "c": 7.215}, "sites": [["Ag", "2d", "1/3", "2/3", 0.3175], ["Ba", "1a", 0, 0, 0], ["Mg", "1b", 0, 0, 0.5], ["V", "2d", "1/3", "2/3", 0.7489], ["O", "2d", "1/3", "2/3", 0.9815], ["O", "6g", 0.0897, 0.3331, 0.6757]], "relaxed_in": "r²SCAN", "starting_structure": "a calculated one from the Materials Cloud three-dimensional crystals database, as copied in the data set Massive Atomic Diversity"}, "ground_state": {"method": "r²SCAN", "program": "our DFT code", "energy_above_hull_meV_per_atom": 0, "magnetic_order": "none"}, "notes_on_the_results": {"notes": ["Charges from +2 to −2 were calculated, in a supercell of 84 atoms whose images lie 9.5 Å apart. There, at one mean-value k-point, away from Γ, VASP relaxed 15 defect structures with PBEsol, and then, with r²SCAN, the best at each charge that the defect held. A relaxation stops, often at its first step in the second functional, once it is predicted to gain under 4 meV more in the first or 8 meV in the second, and that gain is counted. One that runs out of steps may have up to 50 meV left. The size correction (after Kumagai and Oba) uses a static permittivity of 10.4 to 16.7 by axis. Of two sites it is on the one that is lowest at a charge of +2, by 0.29 eV in PBEsol. Its other charges were started only there, and on another site its levels may differ.", "Aligned by the mean electrostatic potential, HSE06's valence-band top lies 0.80 eV below r²SCAN's, and its conduction-band bottom 0.43 eV above r²SCAN's, whose gap is 3.20 eV with the supercell's settings. Unless it is said below, a deep level stays put while those edges move, so its depth changes by that edge's shift.", "At a charge of +2, one O atom nearby moves 2.4 Å, into the empty site (so that the vacancy is then on that atom's site), and then has 1 V at 1.69 Å. At a charge of +1, with one unpaired electron and 75% of the atoms' spin on one V, one O atom nearby moves 2.6 Å, into the empty site (so that the vacancy is then on that atom's site), and then has 1 V at 1.74 Å. At a charge of 0, its nearest V (at first 1.73 Å away) moves about 0.25 Å outwards, and its nearest Mg (at first 2.08 Å away) moves about 0.15 Å outwards. At a charge of −1, with one unpaired electron and 82% of the atoms' spin on one V, one Ag atom nearby moves 1.1 Å towards the site, and then has 3 O at 2.33 to 2.81 Å, 1 V at 2.60 Å, 1 Ag at 2.81 Å and 1 Mg at 2.82 Å, while one other Ag atom moves 0.8 Å towards the site.", "By these energies the crystal can't form from O₂ at 1000 K and 1 bar (−1.10 eV for O), so the growth that needs the least of that gas is taken, whether or not it is the best.", "Where a closed shell's last filled and first empty orbitals lay close in energy and were at least partly localised, our DFT code relaxed it in r²SCAN both without spin and as a triplet. For the charge of −2, where they lay 0.06 eV apart, the triplet was then relaxed in VASP too, and there it puts an electron into the conduction band, and so isn't counted as a state of the defect; its total energy is 0.41 eV lower than the closed shell's. With the true, wider gap the defect might hold such a triplet, so the spin at −2 is unsure in r²SCAN. No state with opposed spins and no net moment was sought.", "For the charge of −2 the higher spin is passed over only for how its spread carriers are counted. With the true, wider gap the defect might hold them otherwise than in r²SCAN, and that spin might then be the lower. So the energy at a charge of −2 turns on that, and isn't settled. That leaves the list of stable charges unsettled.", "At a charge of +1 the defect can capture a hole from the valence-band top, which frees 2.38 eV. The atoms then move, by 3.6 amu^½ Å in mass-weighted distance, and give 0.91 eV to phonons, so the emission peaks at 1.47 eV. Of that relaxation, 0.29 eV is the correction for the cell's size, mostly for the ions' polarisation beyond it. The motion and its forces are only those within the cell. By the forces that set off that motion, the phonons' mean energy is 59 meV, and so the Huang–Rhys factor is 16. That makes the band 0.54 eV wide at half its height in the cold, and 0.60 eV at 300 K. The two states' parabolas cross 0.59 eV up, which is the classical barrier to capture without light. Any error in HSE06's gap passes into these energies. Stiff modes rule the phonons' mean energy, so the Huang–Rhys factor is a lower bound. The hole is taken from its band's edge, though by this method it first traps itself in this crystal, by 0.67 eV, which would lower the zero-phonon line by as much. In our tests in GaN, this method's emission peaks were 0.15 to 0.9 eV too low.", "This method gives each carrier all of its band edge's move from r²SCAN to HSE06, or none of it, though a carrier may really take a part. Carriers in a wide orbital are given all of it, which raises the calculated state by 0.9 eV at a charge of −2, and may be too much. So the energy at a charge of −2 turns on that, and isn't settled.", "These numbers aren't settled, and are only for information. The charges that came out stable are +2, +1, 0 and −1.", "With the Fermi level less than 0.58 eV above the valence-band top its energy is below zero, so it would form until it had pushed the Fermi level back.", "The charge +1 is stable by only 0.02 eV, which is within this method's error, so it may not be stable at all. At a charge of +2 and +1 the vacancy has moved from the site that is named to a neighbouring one, which may be of another kind. Only the nearest neighbours are listed, so longer bonds may be left out. In such a compound of V, HSE06's gap may be too wide as well as too narrow, and the levels' depths err with it. The edges' error also passes into the formation energies of charged states, and of those with a shallow or localised carrier.", "Separate calculations, on this crystal or similar ones, suggest that, at a charge of −2, the vacancy may have a lower structure than this search found, in which an atom of another element has left its own site for the empty one. So the values that this is estimated to change most aren't given, and others may be off by some tenths of an eV. The other values and notes are for the structures that were found, which may persist behind a barrier that wasn't calculated."]}, "run_times": {"this_property": ["Our DFT code, r²SCAN single point (14 atoms, 4×4×4 k-mesh): 8 s on 4 vCPUs (AMD EPYC).", "Our DFT code, HSE06 single point with band energies (14 atoms, 24 k-points, bands at 2 k-points): 29 s on 16 vCPUs (AMD EPYC).", "Our DFT code, r²SCAN single point with band energies (14 atoms, 108 k-points, bands at 4 k-points): 10 s on 4 vCPUs (AMD EPYC).", "Our DFT code, r²SCAN DFPT Γ-point phonons, permittivity and Born charges with their ground state (14 atoms, 4×4×4 k-mesh, further k-points of its own for the field's response): 22 s on 16 vCPUs (AMD EPYC).", "Our DFT code, r²SCAN DFPT Γ-point phonons with their ground state (14 atoms, 192 k-points): 46 s on 16 vCPUs (AMD EPYC).", "pydefect, finite-size charge corrections, 19 runs: 2 to 3 s each on 4 vCPUs, summing to 48 s.", "Our DFT code, r²SCAN relaxation of a supercell's atoms, to compare its spins, 2 runs (83 atoms, 1 k-point): 1.9 min (3 steps) and 18 min (spin-polarised, 8 steps) on 4 vCPUs (Intel Xeon).", "Its runs, timed or not, include those on the perfect crystal, and any on an element, but not those behind its hull of competing phases."]}}